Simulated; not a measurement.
{"formula": "ZnTiWO6", "space_group": "P-31c", "property": "relaxed structure and formation energy", "method": {"name": "r²SCAN", "program": "dft", "known_error": "On oxides and halides in our tests, it missed measured formation enthalpies by 0.07 eV per atom and volumes by 1% on average. Its competing phases and elements may have used any of our builds. Put on one zero, their energies agreed within 0.13 meV per atom in nine of ten, but about one magnetic run in fifty ended in another state."}, "notes": ["A learned potential took the relaxation's first steps, and DFT finished it. No distortion of lower symmetry was looked for, except any that an order of spins or orbitals brings, so the crystal may be unstable against one.", "The values with spin–orbit coupling rest on a further run, with no atom moved. All the others leave it out.", "The hull is built from a list of measured and predicted phases of these elements, in the same method. Most of those were relaxed by a learned potential and then loosely by DFT, which in a few left the potential's cell as it was.", "In our tests the cohesive energies of 22 transition metals missed by 0.4 eV per atom on average, and a compound carries its elements' errors in proportion.", "The formation energy is relative to hcp Zn, ω-Ti (lower in r²SCAN than its usual form), bcc W and O₂ molecules.", "Our list of phases has no other structure of this formula, so none was compared.", "In a wide-gap oxide of Ti, V, Nb, Ta, Mo or W, the gap in r²SCAN is typically 0 to 15% below the measured edge of absorption, by our tests."], "structure": {"cell": {"a": 5.035, "c": 8.922}, "sites": [["Zn", "2b", 0, 0, 0], ["Ti", "2c", "1/3", "2/3", 0.25], ["W", "2d", "2/3", "1/3", 0.25], ["O", "12i", 0.0058, 0.3555, 0.6335]], "relaxed_in": "r²SCAN", "before_relaxation": {"source": "a calculated one from the Alexandria database", "space_group": "P-31c", "cell": {"a": 5.114, "c": 9.089}, "sites": [["Zn", "2b", 0, 0, 0], ["Ti", "2c", "1/3", "2/3", 0.25], ["W", "2d", "2/3", "1/3", 0.25], ["O", "12i", 0.0037, 0.3551, 0.634]]}}, "values": {"formation_energy_eV_per_atom": -2.451, "energy_above_hull_meV_per_atom": 85, "cohesive_energy_eV_per_atom": 5.91, "band_gap_eV": 3.04, "gap_is_direct": false, "least_direct_gap_eV": 3.15, "density_g_per_cm3": 6.66, "volume_Å3_per_atom": 10.88, "magnetic_order": "none", "formation_energy_with_spin_orbit_eV_per_atom": -2.445, "band_gap_with_spin_orbit_eV": 3.02, "least_direct_gap_with_spin_orbit_eV": 3.12, "dimensions_of_bonding": 3, "is_polar": false, "nearest_neighbours_Å": {"W–O": 1.92, "Ti–O": 1.95, "Zn–O": 2.14}, "neighbours": {"Zn": "6 O at 2.14 Å [ZnO₆ octahedron]", "Ti": "6 O at 1.95 Å [TiO₆ octahedron, angles 82 to 94°]", "W": "6 O at 1.92 Å [WO₆ octahedron, angles 84 to 93°]", "O": "1 W at 1.92 Å, 1 Ti at 1.95 Å and 1 Zn at 2.14 Å"}, "shortest_distances_of_other_pairs_Å": {"Ti–W": 2.91, "Zn–Ti": 3.66, "Zn–W": 3.66}, "lowest_mixture_of_other_formulas": [{"formula": "ZnWO4", "space_group": "P2/c", "share_of_atoms": 0.667, "formation_energy_eV_per_atom": -2.141, "structure_is_from": "the Materials Project"}, {"formula": "TiO2", "space_group": "I4_1/amd", "share_of_atoms": 0.333, "formation_energy_eV_per_atom": -3.326, "structure_is_from": "the Materials Project"}], "energy_above_that_mixture_meV_per_atom": 85}, "notes_on_the_results": {"notes": ["Through its 6 O, Zn shares corners with 6 Ti and 6 W. Through its 6 O, Ti shares edges with 3 W, and corners with 6 Zn. Through its 6 O, W shares edges with 3 Ti, and corners with 6 Zn.", "The TiO₂ in the mixture lies 14 meV per atom below its usual form, which is in space group P4_2/mnm (COD 9001681).", "No moments survive from a start with parallel spins.", "The band gap is indirect, from a point near k = (0.26, 0.05, 0.02) to a point near k = (0.35, 0.31, 0.45). The least direct gap lies at M. Here k is in the reciprocal axes of the conventional cell."]}, "run_times": {"relaxation_and_ground_state": ["The learned potential PET-MAD, first guess at the structure, which DFT may not use (18 atoms): 13 s on 4 vCPUs (AMD EPYC).", "r²SCAN single point, 3 runs (18 atoms): from 6 s (48 k-points) to 11 s (320 k-points) on 4 vCPUs (AMD EPYC), summing to 25 s.", "r²SCAN relaxation (18 atoms, 48 k-points, 6 steps): 14 s on 4 vCPUs (AMD EPYC).", "r²SCAN single point with band energies, 3 runs (18 atoms, 48 k-points): from 10 s (bands at 32 k-points) to 15 s (bands at 51 k-points) on 4 vCPUs (AMD EPYC), summing to 39 s.", "r²SCAN+SOC single point with band energies (18 atoms, 48 k-points, bands at 11 k-points): 8 s on 16 vCPUs (AMD EPYC).", "Together these used 8.2 vCPU-minutes."]}}